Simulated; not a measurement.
{"formula": "Na3PbIn3Br8", "space_group": "R-3m", "property": "orbital make-up of the electronic states", "method": {"name": "r²SCAN+rVV10, with Löwdin's projections of the states", "program": "our DFT code", "known_error": "In our tests on 61 crystals, our DFT code and VASP agreed within 0.05 eV on a centre and 1 point on a share nine times in ten, but another choice of orbitals often changes a share by 10 to 60% of itself, and typically moves a centre by 0.1 eV, or by 0.3 for an early metal's d and 0.7 for a metal's p."}, "notes": ["Our DFT code projects the states on free atoms' orbitals, made orthogonal by Löwdin's method, and our own script averages over energy, so counts and shares are approximate.", "A shell's centre is the mean energy of the middle 80% of its filled states, over all its element's atoms, and its marks are the means around their 10% and 90% points. Its count includes its share of the bonds, so a formally empty shell has one too.", "Energies are from the valence-band top, and states are counted down to −17 eV. A shell may have gaps between its marks, so its centre is a mean and needn't be a level. Weight in a distant band can pull a mark far out, and the centre too.", "The shares of the highest filled and the lowest empty state are means over any states that are degenerate with them. Those within 0.3 eV can differ, since a flatter band nearby can outweigh that state.", "The rest of the states lies in shells that aren't named, such as most elements' outer s, or in no orbital, as between the atoms. Most metals' empty p shells aren't projected on, so their neighbours' counts and shares take in part of that weight.", "These states are calculated without spin–orbit coupling, which would split Br 4p, In 5p and Pb 6p.", "The remaining notes are on the crystal's structure and ground state.", "Without spin–orbit coupling, the gap in r²SCAN+rVV10 of a halide of Tl or Pb is typically about 10% too narrow."], "values": {"filled_shells": {"Pb 6s": {"electrons_per_atom": 2.0, "centre_eV": -6.99, "lower_mark_eV": -8.0, "upper_mark_eV": -1.0}, "Pb 6p": {"electrons_per_atom": 1.4, "centre_eV": null, "lower_mark_eV": null, "upper_mark_eV": -2.5}, "In 5s": {"electrons_per_atom": 1.9, "centre_eV": -2.39, "lower_mark_eV": -4.4, "upper_mark_eV": -0.3}, "In 5p": {"electrons_per_atom": 0.8, "centre_eV": null, "lower_mark_eV": null, "upper_mark_eV": -2.1}, "Br 4p": {"electrons_per_atom": 5.5, "centre_eV": -2.34, "lower_mark_eV": -3.6, "upper_mark_eV": -1.2}}, "shares_within_0.3_eV_of_the_valence_band_top_percent": {"Br 4p": 56, "In 5s": 41, "the rest": 2}, "shares_within_0.3_eV_of_the_conduction_band_bottom_percent": {"In 5p": 67, "Br 4p": 17, "Pb 6p": 4, "In 5s": 1, "the rest": 11}, "shares_of_the_highest_filled_state_percent": {"Br 4p": 62, "In 5s": 37, "the rest": 1}, "shares_of_the_lowest_empty_state_percent": {"In 5p": 68, "Br 4p": 17, "Pb 6p": 4, "the rest": 11}}, "structure": {"cell": {"a": 8.569, "c": 22.84}, "sites": [["Na", "9d", 0.5, 0, 0.5], ["Pb", "3b", 0, 0, 0.5], ["In", "9e", 0.5, 0, 0], ["Br", "6c", 0, 0, 0.2383], ["Br", "18h", 0.1629, 0.8371, 0.0933]], "relaxed_in": "r²SCAN+rVV10", "starting_structure": "a calculated one from the Alexandria database"}, "ground_state": {"method": "r²SCAN+rVV10", "program": "our DFT code", "energy_above_hull_meV_per_atom": 53, "magnetic_order": "none"}, "notes_on_the_results": {"notes": ["Part of Pb 6p lies far down, among the s bands, which pull its lower mark down to −13.7 eV, and can pull its centre too, which comes out at −4.12 eV, so neither is given as a value.", "Part of In 5p lies far down, among the s bands, which pull its lower mark down to −14.5 eV, and can pull its centre too, which comes out at −4.38 eV, so neither is given as a value."]}, "run_times": {"this_property": ["Our DFT code, r²SCAN+rVV10 single point with density of states (15 atoms, 4×4×4 k-mesh, 8×8×8 k-mesh for the density of states): 41 s on 16 vCPUs (Intel Xeon)."]}}